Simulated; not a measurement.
{"formula": "CoNiGa3", "space_group": "Imma", "property": "relaxed structure and formation energy", "method": {"name": "r²SCAN", "program": "dft", "known_error": "On magnetic metals in our tests, it missed measured formation enthalpies by 0.08 eV per atom and volumes by 2% on average. Its competing phases and elements may have used any of our builds. Put on one zero, their energies agreed within 0.13 meV per atom in nine of ten, but about one magnetic run in fifty ended in another state."}, "notes": ["A learned potential took the relaxation's first steps, and DFT finished it. No distortion of lower symmetry was looked for, except any that an order of spins or orbitals brings, so the crystal may be unstable against one.", "The hull is built from a list of measured and predicted phases of these elements, in the same method. Most of those were relaxed by a learned potential and then loosely by DFT, which in a few left the potential's cell as it was.", "In our tests the cohesive energies of 22 transition metals missed by 0.4 eV per atom on average, and a compound carries its elements' errors in proportion.", "The states at the Fermi level are averaged over about 0.1 eV.", "A label such as Co1 counts that element's sites, in the structure's order.", "The formation energy is relative to ferromagnetic fcc Co (lower in r²SCAN than its usual form), ferromagnetic fcc Ni and α-Ga.", "Our list of phases has no other structure of this formula, so none was compared.", "r²SCAN puts the magnetic metals Cr, Fe and Co too low in energy beside many of their compounds, so one that has been made can seem unstable, most of all where that element is among its competing phases. In our tests, the formation energies of CoSb, Co₂P, Zr₂Co, HfCo₂, FeGe, FeSi and Cr₃Si lay about 0.1 to 0.2 eV per atom above measured ones, but those of Pt's alloys with Cr or Fe (CrPt₃, FePt, FePt₃ and Fe₃Pt) lay about as far below.", "r²SCAN can give a metal moments that are too large, or that the real one lacks, and can choose the wrong order."], "structure": {"cell": {"a": 3.991, "b": 11.335, "c": 11.974}, "sites": [["Co", "4e", 0, 0.25, 0.0026], ["Co", "4e", 0, 0.25, 0.3341], ["Ni", "8h", 0, 0.0027, 0.6777], ["Ga", "8h", 0, 0.1202, 0.5046], ["Ga", "8h", 0, 0.1225, 0.1594], ["Ga", "8h", 0, 0.1284, 0.8431]], "relaxed_in": "r²SCAN", "before_relaxation": {"source": "a calculated one from the Alexandria database", "space_group": "Imma", "cell": {"a": 4.043, "b": 11.436, "c": 12.133}, "sites": [["Co", "4e", 0, 0.25, 0.0036], ["Co", "4e", 0, 0.25, 0.3343], ["Ni", "8h", 0, 0.0031, 0.6773], ["Ga", "8h", 0, 0.1204, 0.5045], ["Ga", "8h", 0, 0.1229, 0.1602], ["Ga", "8h", 0, 0.1295, 0.8423]]}}, "values": {"formation_energy_eV_per_atom": -0.278, "energy_above_hull_meV_per_atom": 34, "cohesive_energy_eV_per_atom": 3.86, "band_gap_eV": 0.0, "states_at_fermi_level_per_eV_per_atom": 0.32, "unenhanced_sommerfeld_coefficient_mJ_per_K2_per_mol_of_atoms": 0.75, "density_g_per_cm3": 8.01, "volume_Å3_per_atom": 13.54, "magnetic_order": "antiferromagnetic", "kind_of_order_is_decided_in_this_method": true, "net_moment_μB_per_formula_unit": 0.0, "dimensions_of_bonding": 3, "is_polar": false, "nearest_neighbours_Å": {"Co–Ga": 2.36, "Ni–Ga": 2.41}, "neighbours": {"Co1": "8 Ga (2 at 2.36, 2 at 2.37 and 4 at 2.48 Å) and 2 Co at 2.79 Å", "Co2": "8 Ga (4 at 2.47, 2 at 2.52 and 2 at 2.54 Å), 4 Co (2 at 2.79 and 2 at 2.83 Å) and 2 Ni at 2.87 Å", "Ni": "8 Ga at 2.41 to 2.59 Å, 2 Ni at 2.64 Å and 1 Co at 2.87 Å", "Ga1": "2 Ni at 2.46 and 2.59 Å, 3 Co (2 at 2.48 and 1 at 2.52 Å) and 6 Ga at 2.70 to 2.94 Å", "Ga2": "4 Co (1 at 2.37, 2 at 2.47 and 1 at 2.54 Å), 3 Ni (1 at 2.41 and 2 at 2.46 Å) and 6 Ga at 2.80 to 2.95 Å", "Ga3": "1 Co at 2.36 Å, 3 Ni (1 at 2.44 and 2 at 2.46 Å) and 6 Ga at 2.70 to 2.99 Å"}, "lowest_mixture_of_other_formulas": [{"formula": "Ni2Ga3", "space_group": "P-3m1", "share_of_atoms": 0.5, "formation_energy_eV_per_atom": -0.426, "structure_is_from": "the Materials Project"}, {"formula": "CoGa2", "space_group": "P4/mmm", "share_of_atoms": 0.3, "formation_energy_eV_per_atom": -0.204, "structure_is_by_analogy": true}, {"formula": "CoGa", "space_group": "Pm-3m", "share_of_atoms": 0.2, "formation_energy_eV_per_atom": -0.189, "structure_is_from": "the Materials Project"}], "energy_above_that_mixture_meV_per_atom": 34}, "notes_on_the_results": {"notes": ["The relaxed crystal is itself among the listed phases, one from Alexandria."]}, "run_times": {"relaxation_and_ground_state": ["The learned potential PET-OMat, first guess at the structure, which DFT may not use (20 atoms): 7 s on 4 vCPUs (Intel Xeon).", "r²SCAN single point, 5 runs (20 atoms): from 29 s (135 k-points, light settings) to 91 s (40 k-points, spin-polarised) on 4 vCPUs (Intel Xeon), summing to 3.7 min.", "r²SCAN single point, 22 runs: from 7 s (20 atoms, 192 k-points, light settings) to 2.3 min (40 atoms, 90 k-points, spin-polarised, light settings) on 16 vCPUs, summing to 25 min.", "r²SCAN relaxation, 3 runs (20 atoms): from 11 s (135 k-points, 6 steps) to 2.5 min (160 k-points, spin-polarised, 4 steps) on 16 vCPUs, summing to 3.3 min.", "r²SCAN single point with band energies (20 atoms, 324 k-points, bands at 135 k-points, spin-polarised): 2.7 min on 16 vCPUs (Intel Xeon).", "Together these used 8.6 vCPU-hours."]}}